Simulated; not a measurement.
{"formula": "Sr6ScRu2O12", "space_group": "C2/m", "property": "electric field gradients and quadrupole couplings", "method": {"name": "r²SCAN", "program": "dft", "known_error": "In our tests on 74 crystals, none a known magnet or with a U, 83 quadrupole couplings lay typically 10% from the measured ones, but small ones can be far off, and in four salts with nearly degenerate d orbitals Fe's Mössbauer splittings were mostly 1.6 to 3 times too large."}, "notes": ["The gradients are for atoms at rest. Vzz is the tensor's principal value of largest size. A coupling is the size of eQVzz/h, for the isotope's tabulated quadrupole moment Q (Stone, IAEA, INDC(NDS)-0833, 2021). A site's number counts its element's sites in the structure's order.", "The gradients are those of the magnetic state, whose order, uneven filling of the orbitals or slight distortion can give a site a gradient or an asymmetry that the structure's symmetry forbids. Where it makes a site's atoms differ, the largest is given. An NQR line leaves out the hyperfine field of that order, which would split it.", "The remaining notes are on the crystal's structure and ground state.", "Without a U, r²SCAN can turn an insulating oxide or halide with moments into a metal.", "r²SCAN can give a metal moments that are too large, or that the real one lacks, and can choose the wrong order."], "caution": "Some of these results are doubtful; see the notes after them.", "structure": {"cell": {"a": 16.791, "b": 5.599, "c": 6.883, "beta": 113.98}, "sites": [["Sr", "4i", 0.118, 0, 0.7122], ["Sr", "4i", 0.2124, 0, 0.2888], ["Sr", "4i", 0.4508, 0, 0.7108], ["Sc", "2a", 0, 0, 0], ["Ru", "4i", 0.3328, 0, 0.0015], ["O", "4e", 0.25, 0.25, 0], ["O", "4i", 0.0587, 0, 0.3334], ["O", "4i", 0.2805, 0, 0.6835], ["O", "4i", 0.3839, 0, 0.3171], ["O", "8j", 0.0855, 0.2583, -0.0025]], "relaxed_in": "r²SCAN", "starting_structure": "a guess, made by putting other elements into another crystal's structure, and relaxing or resizing it with learned potentials"}, "values": {"sites": {"Sr1": {"Vzz_1e21_V_per_m2": -7.76, "asymmetry": 0.02, "isotope": "87Sr", "quadrupole_coupling_size_MHz": 57.2, "highest_NQR_line_MHz": 9.53}, "Sr2": {"Vzz_1e21_V_per_m2": -2.83, "asymmetry": 0.95, "isotope": "87Sr", "quadrupole_coupling_size_MHz": 20.8, "highest_NQR_line_MHz": 3.21}, "Sr3": {"Vzz_1e21_V_per_m2": -3.61, "asymmetry": 0.67, "isotope": "87Sr", "quadrupole_coupling_size_MHz": 26.6, "highest_NQR_line_MHz": 4.27}, "Sc": {"Vzz_1e21_V_per_m2": -2.14, "asymmetry": 0.04, "Vzz_axis": "towards a neighbouring O", "isotope": "45Sc", "quadrupole_coupling_size_MHz": 11.4, "highest_NQR_line_MHz": 2.44}, "Ru": {"Vzz_1e21_V_per_m2": 4.41, "asymmetry": 0.81, "isotope": "101Ru", "quadrupole_coupling_size_MHz": 49.1, "highest_NQR_line_MHz": 13.4}, "O1": {"Vzz_1e21_V_per_m2": 8.61, "asymmetry": 0.05, "isotope": "17O", "quadrupole_coupling_size_MHz": 5.33, "highest_NQR_line_MHz": 1.6}, "O2": {"Vzz_1e21_V_per_m2": -2.98, "asymmetry": 0.11, "isotope": "17O", "quadrupole_coupling_size_MHz": 1.84, "highest_NQR_line_MHz": 0.552}, "O3": {"Vzz_1e21_V_per_m2": 5.13, "asymmetry": 0.14, "isotope": "17O", "quadrupole_coupling_size_MHz": 3.18, "highest_NQR_line_MHz": 0.949}, "O4": {"Vzz_1e21_V_per_m2": 5.26, "asymmetry": 0.02, "isotope": "17O", "quadrupole_coupling_size_MHz": 3.26, "highest_NQR_line_MHz": 0.977}, "O5": {"Vzz_1e21_V_per_m2": 6.33, "asymmetry": 0.06, "isotope": "17O", "quadrupole_coupling_size_MHz": 3.92, "highest_NQR_line_MHz": 1.17}}}, "ground_state": {"method": "r²SCAN", "program": "dft", "energy_above_hull_meV_per_atom": 0, "magnetic_order": "ferromagnetic", "kind_of_order_is_decided_in_this_method": false}, "notes_on_the_results": {"notes": ["At Sr1, Sr2, Sr3, Ru, O1, O2, O3, O4 and O5, a coarser mesh of k-points may change the gradient by up to a quarter, or by 0.04 × 10²¹ V/m² where it is small.", "Where the asymmetry is near 1, Vzz's sign and axis say little.", "The remaining notes are on the crystal's structure and ground state.", "The magnetic order is undecided, since the lowest states are too close to rank with confidence.", "The ground state leaves out spin–orbit coupling, which is strong on Ru, and can change or remove the moments, and with them the order and any gap."]}, "run_times": {"this_property": ["r²SCAN single point with electric field gradients, 2 runs (21 atoms, spin-polarised): 73 s (315 k-points) and 2.7 min (768 k-points) on 16 vCPUs (AMD EPYC)."]}}